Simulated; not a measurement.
{"formula": "LiCrSi2O6", "space_group": "C2/c", "property": "band gap", "method": {"name": "HSE06, without phonons or spin–orbit coupling", "program": "dft", "known_error": "In our tests on 44 magnetic insulators of 3d metals, HSE06 missed the measured gap, mostly an edge of absorption, by 0.7 eV on average, and was usually too wide."}, "notes": ["HSE06's band edges were sought on its k-mesh, at points where the ground state's bands lie at or near their edges, and where its own levels pointed to a narrower gap. So a place that symmetry doesn't fix is usually taken from those bands, and is only rough.", "Excitations within a partly filled d shell can absorb light far below this gap.", "Coordinates of k are in the reciprocal axes of the conventional cell.", "The remaining notes are on the crystal's structure and ground state.", "r²SCAN+U can choose the wrong magnetic order, or give one to a crystal that really has none."], "caution": "The crystal's structure or ground state is in some doubt; see the notes after the results.", "structure": {"cell": {"a": 9.579, "b": 8.604, "c": 5.282, "beta": 110.29}, "sites": [["Li", "4e", 0, 0.242, 0.25], ["Cr", "4e", 0, 0.5914, 0.25], ["Si", "8f", 0.2008, 0.0916, 0.7365], ["O", "8f", 0.1161, 0.4143, 0.1477], ["O", "8f", 0.1305, 0.2614, 0.6694], ["O", "8f", 0.1425, -0.0022, 0.4515]], "relaxed_in": "r²SCAN+U (U = 1 eV on Cr)", "starting_structure": "a calculated one from the Materials Project"}, "values": {"band_gap_eV": 5.31, "gap_type": "direct", "valence_top_at": "near k = (0.04, 0, 0.4)", "conduction_bottom_at": "near k = (0.04, 0, 0.4)", "least_direct_gap_eV": 5.31, "sizes_of_the_largest_moments_within_atomic_spheres_μB": {"Cr": 2.42}}, "measured": ["Measured on LiCrSi2O6 (monoclinic pyroxene, low-temperature, P21/c): ordered moment 2.06 μB (powder, for Cr, neutron diffraction).", "Measured on LiCrSi2O6 (P21/c): ordered moment 2.06 μB (for Cr, by neutron diffraction)."], "ground_state": {"method": "r²SCAN+U", "program": "dft", "energy_above_hull_meV_per_atom": 0, "band_gap_eV": 3.71, "magnetic_order": "antiferromagnetic", "kind_of_order_is_decided_in_this_method": false}, "notes_on_the_results": {"notes": ["The valence bands are as high at Γ, to within 0.01 eV.", "The remaining notes are on the crystal's structure and ground state.", "The magnetic order is undecided, since the lowest states are too close to rank with confidence.", "The gap depends on the order: in r²SCAN+U and on the same k-points, another state, with a net moment of 3.0 μB per formula unit, has a gap that is 0.30 eV narrower."]}, "run_times": {"this_property": ["HSE06 single point with band energies (20 atoms, 30 k-points, bands at 6 k-points, spin-polarised): 47 s on 16 vCPUs (AMD EPYC)."]}}